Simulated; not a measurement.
{"formula": "CoSb2", "space_group": "P2_1/c", "property": "Mössbauer parameters", "of": {"nucleus": "121Sb"}, "method": {"name": "r²SCAN", "program": "dft", "known_error": "In our tests its isomer shifts missed 16 measured ones by 0.5 mm/s on average, and its quadrupole couplings missed 83 measured ones of various elements, three of them Sb's, by 10% in the median."}, "notes": ["The parameters are for atoms at rest. Velocities are for the γ ray of 37.13 keV. The coupling is eQVzz, for the ground level's tabulated quadrupole moment Q of −543 mb (Stone, IAEA, INDC(NDS)-0833, 2021). A site's number counts its element's sites in the structure's order.", "The isomer shift is against InSb, from the density at the nucleus by a straight line that is fitted to the measured shifts of 16 sites. In our tests that line put InSb itself at +0.47 mm/s, and not at zero. How well it ranks similar crystals hasn't been tested.", "Spin–orbit coupling is left out, which can move the gradients at and beside Sb. In our tests it moved some heavy elements' by next to nothing, and Bi's in Bi₂Se₃ by over half.", "The remaining notes are on the crystal's structure and ground state.", "r²SCAN puts the magnetic metals Cr, Fe and Co too low in energy beside many of their compounds, so one that has been made can seem unstable, most of all where that element is among its competing phases."], "structure": {"cell": {"a": 6.491, "b": 6.38, "c": 6.527, "beta": 116.97}, "sites": [["Co", "4e", 0.2307, 0, 0.2195], ["Sb", "4e", 0.1514, 0.6429, 0.3344], ["Sb", "4e", 0.3526, 0.1393, 0.6313]], "relaxed_in": "r²SCAN", "starting_structure": "a calculated one from the Materials Project"}, "values": {"sites": {"Sb1": {"isomer_shift_mm_per_s": -0.34, "quadrupole_coupling_mm_per_s": 9.9, "Vzz_1e21_V_per_m2": -22.6, "asymmetry": 0.5, "Vzz_axis": "at 38° to its shortest bond (to Co)"}, "Sb2": {"isomer_shift_mm_per_s": -0.34, "quadrupole_coupling_mm_per_s": 6.29, "Vzz_1e21_V_per_m2": -14.4, "asymmetry": 0.28, "Vzz_axis": "towards a neighbouring Co"}}, "mean_isomer_shift_mm_per_s": -0.34}, "ground_state": {"method": "r²SCAN", "program": "dft", "energy_above_hull_meV_per_atom": 36, "magnetic_order": "none"}, "notes_on_the_results": {"notes": ["By Löwdin's projections, Sb1's valence shell holds 1.70 s and 3.33 p electrons, of which the p orbital along the axis of Vzz holds 1.24 electrons, and the two across it 1.04 each on average; Sb2's valence shell holds 1.71 s and 3.35 p electrons, of which the p orbital along the axis of Vzz holds 1.21 electrons, and the two across it 1.07 each on average. These counts move charge from anions to cations, so they compare only between sites with like neighbours, and to about 0.03 electron. In our tests such counts followed large changes of a gradient, but not always those of about 10%. In a few test crystals an s electron was worth about −19 mm/s of shift, and a p electron +1."]}, "run_times": {"this_property": ["r²SCAN single point with electric field gradients, 2 runs (12 atoms): 23 s (384 k-points) and 28 s (800 k-points) on 16 vCPUs.", "r²SCAN single point (12 atoms, 384 k-points): 22 s on 16 vCPUs (AMD EPYC).", "Together these used 19 vCPU-minutes."]}}